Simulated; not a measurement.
{"formula": "Co2Rh3Pt2", "space_group": "Cmmm", "property": "plasma frequency and Fermi velocity", "method": {"name": "r²SCAN", "program": "The DFT code and BoltzTraP2 26.3.1", "known_error": "In our tests on 28 metals, its plasma frequencies missed the measured ones by 13% in the median and were mostly too high, most of all in the magnets Fe and FeSn, at 1.7 and 2.6 times the measured."}, "notes": ["BoltzTraP2 interpolated the bands from 1460 irreducible k-points. The sums over the Fermi surface are at 300 K, without spin–orbit coupling. The plasma frequency is Drude's, unscreened. All electrons are taken to have one mean free path λ, which isn't calculated. Correlations that make electrons heavier are left out.", "These are the figures of the magnetic order that is given, and can change much with that order.", "The remaining notes are on the crystal's structure and ground state.", "r²SCAN puts the magnetic metals Cr, Fe and Co too low in energy beside many of their compounds, so one that has been made can seem unstable, most of all where that element is among its competing phases.", "r²SCAN can give a metal moments that are too large, or that the real one lacks, and can choose the wrong order."], "structure": {"cell": {"a": 2.691, "b": 26.559, "c": 2.698}, "sites": [["Co", "4i", 0, 0.138, 0], ["Rh", "2a", 0, 0, 0], ["Rh", "4j", 0, 0.4281, 0.5], ["Pt", "4j", 0, 0.2949, 0.5]], "relaxed_in": "r²SCAN", "starting_structure": "a calculated one from the Alexandria database"}, "values": {"plasma_frequency_eV": 5.28, "rms_fermi_velocity_1e5_m_per_s": 3.91, "resistivity_times_mean_free_path_1e-16_ohm_m2": 7.57, "lowest_plasma_frequency_eV": 2.04, "highest_plasma_frequency_eV": 6.32, "resistivity_times_mean_free_path_along_best_axis_1e-16_ohm_m2": 5.29, "resistivity_times_mean_free_path_along_worst_axis_1e-16_ohm_m2": 41.5}, "ground_state": {"method": "r²SCAN", "program": "dft", "energy_above_hull_meV_per_atom": 73, "magnetic_order": "antiferromagnetic"}, "notes_on_the_results": {"notes": ["The plasma frequency is 6.32 eV along c, 6.28 along a and 2.04 along b, with a root mean square of 5.28. On their own k-mesh, these sums have 0.96 states per eV and atom at the Fermi level.", "The resistivity times λ is 5.29 × 10⁻¹⁶ Ω m² along c, 5.46 along a and 41.5 along b, with a harmonic mean of 7.57."]}, "run_times": {"this_property": ["r²SCAN single point with band energies, 15 runs (14 atoms, 450 k-points, spin-polarised): from 36 s (bands at 160 k-points) to 2.4 min (bands at 292 k-points) on 16 vCPUs, summing to 23 min.", "BoltzTraP2, band interpolation and Boltzmann transport, 4 runs (14 atoms, 54 bands): from 9 s (113 irreducible k-points) to 29 s (1,460 irreducible k-points) on 4 vCPUs (Intel Xeon), summing to 61 s.", "Together these used 6.3 vCPU-hours."]}}